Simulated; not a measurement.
{"formula": "RbK2AlF6", "space_group": "P2_1/c", "property": "effective masses", "method": {"name": "r²SCAN without spin–orbit coupling or phonons, as the bare bands' conductivity masses, averaged over each edge's carriers at 300 K", "program": "The DFT code and BoltzTraP2 26.3.1", "known_error": "We have no test on bands as narrow as its holes', whose masses depend strongly on the functional, and whose real carriers often hop as small polarons, while in our tests the electrons' masses of 12 semiconductors were 8% off HSE06's."}, "notes": ["A carrier's mass is the harmonic mean over directions.", "The distance to the next band is the least at one k-point, among the states within 0.1 eV of the edge.", "Coordinates of k are in the reciprocal axes of the conventional cell.", "The remaining notes are on the crystal's structure and ground state.", "The gap of a halide in r²SCAN is typically 25 to 35% too narrow, by our tests."], "structure": {"cell": {"a": 6.027, "b": 6.322, "c": 10.46, "beta": 124.88}, "sites": [["Rb", "2a", 0, 0, 0], ["K", "4e", 0.2298, 0.0496, 0.7457], ["Al", "2d", 0.5, 0, 0.5], ["F", "4e", 0.2164, 0.1582, 0.4615], ["F", "4e", 0.2834, 0.7352, 0.929], ["F", "4e", 0.4057, 0.0555, 0.3045]], "relaxed_in": "r²SCAN", "starting_structure": "a calculated one from the Alexandria database"}, "values": {"electron_mass_mₑ": 0.55, "electron_masses_by_direction_mₑ": {"along b": 0.56, "across that direction": 0.55}, "electron_density_of_states_mass_mₑ": 0.55, "effective_density_of_conduction_states_at_300_K_per_cm3": 1e+19, "conduction_bottom_at": "Γ", "distance_to_the_next_conduction_band_eV": 1.9, "hole_mass_mₑ": 19, "hole_masses_by_direction_mₑ": {"at 2° from the normal to the ab plane": 12, "along b": 22, "at 2° from a": 36}, "hole_density_of_states_mass_mₑ": 18, "effective_density_of_valence_states_at_300_K_per_cm3": 1.9e+21, "valence_top_at": "zone-boundary point k = (0.5, 0, 0)", "distance_to_the_next_valence_band_eV": 0.0}, "ground_state": {"method": "r²SCAN", "program": "dft", "energy_above_hull_meV_per_atom": 32, "magnetic_order": "none"}, "run_times": {"this_property": ["r²SCAN single point with band energies, 5 runs (20 atoms, 36 k-points): from 18 s (bands at 55 k-points) to 84 s (bands at 320 k-points) on 16 vCPUs (Intel Xeon), summing to 3.6 min.", "BoltzTraP2, band interpolation and Boltzmann transport (20 atoms, 8 bands, 359 irreducible k-points): 7 s on 4 vCPUs (AMD EPYC).", "Together these used 59 vCPU-minutes."]}}